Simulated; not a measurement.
{"material": "amorphous Ga₁₀Te₅₅S₃₅", "family": "selector and phase-change alloys", "design": {"base": "Te", "second": "S", "second_percent": 35, "third": "Ga", "third_percent": 10, "fourth": null, "fourth_percent": 0}, "nominal_atomic_percent": {"Ga": 10.0, "S": 35.0, "Te": 55.0}, "method": "One cell of this glass. A learned potential (a NEP) made a melt of about 100 atoms at 1400 K. The DFT code then cooled it on r²SCAN+rVV10's own forces, from 1200 to 300 K at 14 K/ps under 0.3 GPa, at Γ, with large-core PAW datasets, a cutoff of 300 eV, a smearing of 0.15 eV, steps of 7 fs and a loose convergence of the electrons. It then relaxed the atoms and the volume at 0 K, with its usual datasets. One cell's values scatter about the glass's. The load was chosen to bring six trial glasses near their measured densities when a learned potential cooled them. So fast a quench leaves more disorder than a real glass has, and the composition may really crystallise or unmix. The DFT code calculated the cells in r²SCAN+rVV10 at Γ, without spin. A cell counts as relaxed if no force is over 0.15 eV/Å. A learned potential proposes how the ions follow a strain or a field, and directions in which it slides are pinned. That can leave one cell's modulus a fifth too high. The moduli are Voigt's averages, an upper bound. Neighbours are counted within 0.4 Å of the sum of their covalent radii but not across four-membered rings, and their means are over the atoms. The mean bond length averages each kind of bond's median. The formation energy is from the elements' crystals, in the same build and at the same cutoff but on their own k-meshes, with no correction. The electrons' responses are plain r²SCAN's. ε∞ and the Born charges are by perturbation theory, on a shifted 2×2×2 mesh. The spectrum is the DFT code's, of independent electrons on a 2×2×2 mesh, with the empty bands raised by HSE06's shift. Tauc's line is fitted where α is 100,000 to 400,000 per cm. The index is at 1550 nm, from that spectrum alone. The index leaves out the defects' absorption, below the Tauc gap or under 0.25 eV in r²SCAN. From that cut up to the foot of the range of Tauc's fit, or to 0.2 eV above the cut if that is higher, ε₂ is capped by a curve of Tauc's form, (1 − cut/E)², which is scaled to meet the spectrum there, so that ε₂ falls to zero with no step. That shape is a choice. The cut, and the share of ε₂ that the cap keeps, are the whole glass's. A nearly gapless cell's index can be a fifth from the others'. The gap between a cell's HSE06 levels is left out where its gap at Γ in r²SCAN+rVV10 is under 0.25 eV, as such a cell may have a lower state with spin.", "check_against_measurements": "None of these values has been checked against measurements.", "atoms_in_the_cell": {"Ga": 10, "S": 35, "Te": 55}, "density_g_per_cm3": 4.71, "youngs_modulus_gpa": null, "mean_coordination": 2.38, "mean_bond_length_angstrom": 2.523, "formation_energy_ev_per_atom": -0.071, "refractive_index": 3.619, "tauc_gap_ev": 0.855, "bulk_modulus_gpa": null, "shear_modulus_gpa": null, "hse06_gap_between_levels_at_gamma_ev": null, "failures": ["It gave no response to a field. Its gap in r²SCAN is under 0.25 eV, at Γ or on a 2×2×2 mesh, which is too narrow for a response to a field."], "structure_relaxed_by_dft": {"cubic_cell_side_angstrom": 14.606, "positions_angstrom": {"Ga": [[8.913, 1.346, 2.017], [13.887, 1.088, 0.278], [4.561, 7.152, 3.026], [3.346, 9.8, 5.253], [5.439, 2.985, 13.015], [2.22, 6.809, 9.598], [5.455, 8.224, 9.477], [3.507, 9.644, 11.95], [0.002, 1.376, 5.53], [4.413, 5.952, 12.109]], "S": [[9.883, 2.916, 3.38], [4.71, 10.763, 6.765], [1.269, 10.012, 6.36], [14.076, 8.047, 1.995], [3.445, 13.095, 10.056], [11.841, 1.856, 0.855], [1.543, 10.821, 11.992], [2.075, 4.515, 9.348], [2.684, 7.401, 11.771], [0.073, 2.431, 7.535], [9.445, 13.787, 2.486], [7.641, 0.658, 7.465], [3.672, 7.678, 8.143], [8.019, 12.411, 10.75], [3.082, 7.655, 4.629], [9.7, 12.196, 5.394], [1.002, 2.499, 3.762], [2.7, 12.833, 0.653], [1.231, 14.058, 5.366], [14.582, 14.451, 13.14], [6.731, 1.774, 2.526], [3.486, 3.928, 12.323], [6.63, 2.824, 11.044], [12.502, 0.877, 4.836], [5.068, 10.21, 10.462], [14.132, 14.485, 2.234], [3.46, 6.294, 1.235], [6.082, 6.371, 10.642], [5.692, 5.194, 3.867], [7.158, 8.503, 7.882], [9.03, 13.855, 11.782], [2.843, 11.259, 3.512], [6.268, 4.103, 0.19], [0.153, 7.665, 9.17], [0.541, 2.99, 0.155]], "Te": [[2.397, 14.299, 13.468], [8.866, 10.186, 11.392], [10.272, 12.797, 0.431], [13.252, 4.957, 4.437], [11.824, 10.817, 1.517], [5.803, 0.395, 13.469], [7.326, 11.648, 6.032], [5.568, 6.44, 14.479], [1.836, 0.206, 9.781], [11.259, 14.298, 10.88], [7.004, 14.321, 5.319], [5.051, 6.002, 6.26], [14.023, 6.422, 6.69], [8.577, 6.611, 8.223], [9.674, 6.385, 5.527], [0.538, 10.611, 3.851], [9.166, 4.338, 12.769], [9.32, 7.906, 0.523], [12.086, 4.917, 0.349], [11.966, 7.583, 14.371], [8.163, 7.103, 12.65], [9.729, 4.962, 2.106], [6.946, 4.419, 7.524], [1.396, 4.37, 7.055], [6.869, 8.424, 3.013], [13.054, 12.168, 5.433], [0.569, 9.531, 13.797], [5.921, 14.294, 8.965], [6.702, 11.108, 2.42], [10.755, 13.051, 7.391], [12.184, 4.048, 9.447], [9.844, 1.595, 14.104], [9.583, 3.475, 10.165], [1.789, 0.307, 2.921], [14.505, 11.628, 0.949], [13.542, 2.856, 11.44], [4.769, 2.068, 9.686], [14.573, 5.292, 12.567], [10.143, 9.738, 9.024], [2.488, 11.528, 8.024], [12.781, 10.602, 9.6], [4.067, 14.366, 5.526], [6.638, 11.017, 14.265], [11.031, 1.123, 6.703], [2.71, 2.084, 0.621], [5.323, 0.069, 1.576], [9.876, 9.018, 4.945], [0.14, 5.88, 2.271], [4.342, 9.479, 14.435], [0.051, 13.154, 8.464], [13.364, 7.28, 11.183], [12.45, 9.529, 6.04], [12.461, 12.03, 11.887], [3.601, 3.798, 3.62], [4.229, 2.471, 6.036]]}}, "notes_on_the_results": {"why_null": "Values of hse06_gap_between_levels_at_gamma_ev that aren't known to be sound are left out. Values of youngs_modulus_gpa, bulk_modulus_gpa and shear_modulus_gpa that aren't known to be sound are left out."}, "run_times": ["melt and quench on a learned NEP in LAMMPS, and an anneal on PET-MAD-S 1.6, of which only 4 hot melts are used here, 6 runs (100 atoms): 698 to 1,174 s each on 4 vCPUs (AMD EPYC, Intel Xeon).", "r²SCAN+rVV10 dynamics in the DFT code, for one of a quench's four stages, 16 runs (100 atoms): 244 to 419 s each on one H100.", "r²SCAN+rVV10 relaxation, 4 runs (100 atoms): 109 to 456 s each on 8 vCPUs (AMD EPYC, Intel Xeon).", "r²SCAN optical spectrum and HSE06 levels in the DFT code, 4 runs (100 atoms): 103 to 309 s each on 16 vCPUs (AMD EPYC, Intel Xeon).", "r²SCAN+rVV10 elastic constants in the DFT code, with the ions' moves proposed by the learned potential PET-MAD-S 1.6, 4 runs (100 atoms): 338 to 370 s each on 16 vCPUs (AMD EPYC, Intel Xeon).", "r²SCAN response to a field in the DFT code, 2 runs (100 atoms): 18 to 21 s each on one H100.", "r²SCAN+rVV10 force constants in the DFT code, along moves proposed by the learned potential PET-MAD-S 1.6, 2 runs (100 atoms): 175 to 246 s each on 16 vCPUs (AMD EPYC, Intel Xeon)."]}